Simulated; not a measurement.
{"formula": "Sr2CoZnN", "space_group": "P4/mmm", "property": "optical response and colour of a metal", "method": {"name": "r²SCAN", "program": "dft", "known_error": "In our tests on 21 metals, its reflectance near 633 nm missed the measured one by 4 percentage points in the median, but by 19 to 28 in copper, TiN and AuAl₂, and in an earlier test by 38 in VN."}, "notes": ["The spectrum is that of independent particles, without local fields or spin–orbit coupling. The free electrons' damping isn't calculated, but taken as 0.1 eV. The transitions between bands are smeared by 0.1 eV, and their lifetimes, which would smooth peaks and dips, are left out.", "A reflectance is a flat surface's at normal incidence, and the colour is that of its mirror reflection in daylight. They and ε are means over polarisations. The film is free-standing and has that mean ε, and the sunlight is AM1.5G. The sphere is far smaller than the wavelength, and a value for a range is a mean over photon energy. The dip is the lowest clear local minimum from 390 to 750 nm, and its place is only rough.", "These are the figures of the magnetic order that is given, and can change much with that order. The plasma energy and colour can be far off if the moments are false.", "The lowest plasmon is taken as the first energy at which ε₁ rises through zero with an ε₂ under 2, or under 5 if that zero is sharp. The strongest peak of energy loss can lie far higher.", "The remaining notes are on the crystal's structure and ground state.", "r²SCAN can give a metal moments that are too large, or that the real one lacks, and can choose the wrong order.", "r²SCAN puts the magnetic metals Cr, Fe and Co too low in energy beside many of their compounds, so this crystal's energy above the hull may be too high."], "values": {"unscreened_plasma_energy_of_free_electrons_eV": 3.03, "least_unscreened_plasma_energy_over_polarisations_eV": 2.93, "polarisation_of_plasmon_and_onset": "along c", "lowest_plasmon_eV": 6.37, "interband_onset_eV": null, "reflectance_percent": {"450 nm": 43, "550 nm": 38, "633 nm": 40, "650 nm": 40}, "permittivity_at_633_nm": {"ε1": 0.31, "ε2": 9.5}, "dip_in_reflectance": {"wavelength_nm": 550, "reflectance_percent": 38}, "interband_ε2": {"0.5 eV": 41, "0.75 eV": 35, "1 eV": 28, "1.25 eV": 17, "1.5 eV": 9.1, "2 eV": 9.6, "3 eV": 6.3, "5 eV": 3.4}, "colour_CIELAB": {"L*": 69, "a*": 2, "b*": -5, "C*": 5}, "sunlight_absorbed_by_an_opaque_piece_percent": 48, "daylight_through_a_10_nm_film_percent": 42, "width_of_hyperbolic_range_eV": 0.0, "absorption_of_a_small_sphere_in_water_um2_per_um3": {"400 to 700 nm": 25, "700 to 1350 nm": 12}, "mean_interband_ε2_from_800_to_2500_nm": 25}, "structure": {"cell": {"a": 5.444, "c": 3.571}, "sites": [["Sr", "2e", 0, 0.5, 0.5], ["Co", "1a", 0, 0, 0], ["Zn", "1c", 0.5, 0.5, 0], ["N", "1b", 0, 0, 0.5]], "relaxed_in": "r²SCAN", "starting_structure": "a calculated one from the Alexandria database"}, "ground_state": {"method": "r²SCAN", "program": "dft", "energy_above_hull_meV_per_atom": 89, "magnetic_order": "antiferromagnetic"}, "notes_on_the_results": {"notes": ["The free electrons' plasma energy is 3.03 eV (2.9 across c and 3.2 along c). The plasmon is given for light polarised along c, since no other principal axis has a lower one. That polarisation's ε₁ first rises through zero at 0.56 eV, but with an ε₂ of 41 that is too damped to count as a plasmon. The lowest zero that is sharp, or has little loss, is the plasmon at 6.37 eV. By axis, the lowest plasmons are: 6.54 eV (a zero at 1.79 eV is too damped) across c and 6.37 eV (a zero at 0.56 eV is too damped) along c.", "For light polarised along c, the ε₂ of the transitions between bands is already over 1 at 0.3 eV, the lowest energy that is looked at, so no onset is given. A clear window, in which it stays under 1 just above the plasmon, is looked for only where the plasmon lies under 5 eV.", "At 633 nm, by axis, ε is 0.47 + 7.4i across c and 0.00 + 14i along c. Depending on the polarisation, it reflects 36% across c and 47% along c, a contrast of 11 points.", "Between 0.5 and 5 eV, a small sphere of it in water absorbs with its most prominent peak at 3.60 eV, where its cross-section for each volume is 71 μm² per μm³ and ε is −2.5 + 3.0i for the polarisation that absorbs most. By 5 eV that cross-section has risen further, to 91. The sphere's plasmon needs ε₁ near −3.5 and a small ε₂.", "From 2.08 eV to 2.85 eV, ε₁ is negative for one polarisation and positive for another, and that is the widest of several such stretches. But to count as hyperbolic it has to be larger in size than ε₂ in both, and no such range is 0.05 eV wide. Within that stretch it comes nearest at 2.28 eV, where ε is 2.4 + 6.5i across c and −5.1 + 14i along c."]}, "run_times": {"this_property": ["r²SCAN single point with independent-particle optics (10 atoms, 512 k-points, 91 empty bands, k·p interpolation between the k-points, spin-polarised): 14 min on 16 vCPUs (AMD EPYC)."]}}